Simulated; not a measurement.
{"formula": "Hf6Zn7", "space_group": "R-3m", "property": "Bader charges", "method": {"name": "r²SCAN, with Bader's analysis of the density", "program": "our DFT code", "known_error": "In our tests on over 100 crystals, our DFT code's and VASP's mean charges of an element differed by 0.01 e in the median, and by about 0.3 e at most, in perchlorates, where our DFT code's match a calculation with all the electrons."}, "notes": ["Sites are numbered by element in the order of the structure's list, and are given only where an element's atoms differ by 0.05 e or more.", "A Bader charge is not an oxidation state: in a salt it's usually smaller, and in an alloy it also counts how the atoms share the space.", "Our own script averages the atoms' charges, and gives any maximum of the density on a bond between two like atoms of a non-metal or metalloid to those atoms.", "Electrons between the atoms, as in an electride, count as an atom's unless the density has a maximum there.", "The values leave out spin–orbit coupling.", "The remaining notes are on the crystal's structure and ground state.", "r²SCAN can give a metal moments that are too large, or that the real one lacks, and can choose the wrong order."], "structure": {"cell": {"a": 5.201, "c": 28.771}, "sites": [["Hf", "6c", 0, 0, 0.1658], ["Hf", "6c", 0, 0, 0.3492], ["Hf", "6c", 0, 0, 0.4528], ["Zn", "3a", 0, 0, 0], ["Zn", "18h", 0.1645, 0.8355, 0.7404]], "relaxed_in": "r²SCAN", "starting_structure": "a calculated one from the Open Quantum Materials Database"}, "values": {"mean_charges_e": {"Hf": 0.77, "Zn": -0.66}, "charges_of_unlike_sites_e": {"Hf1": 0.7, "Hf2": 1.03, "Hf3": 0.58, "Zn1": -0.51, "Zn2": -0.68}, "mean_basin_volumes_Å3": {"Hf": 18.0, "Zn": 16.6}}, "ground_state": {"method": "r²SCAN", "program": "our DFT code", "energy_above_hull_meV_per_atom": 0, "magnetic_order": "antiferromagnetic"}, "run_times": {"this_property": ["Our DFT code, r²SCAN single point with Bader charges (26 atoms, 200 k-points, spin-polarised): 70 s on 16 vCPUs (AMD EPYC)."]}}